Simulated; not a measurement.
{"title": "HCl(g) → Cl* + H*, at an adatom and the nearest rest atom (bare Al and bare N) on AlN(000-1)-2×2 with Al adatoms", "sort": "dissociative adsorption", "process": "epitaxy on AlN from the vapour, or its doping, pretreatment or contamination", "equation": "HCl(g) → Cl* + H*", "surface": "AlN(000-1)-2×2 with Al adatoms: the face that ends in N, with one adatom over a hollow and one rest atom in each 2×2 unit. It is clean. The site is an adatom and the nearest rest atom (Al and N), which are bare. In the equation, * marks a group on the surface.", "molecules": ["hydrogen chloride"], "series": [{"series": "dissociative adsorption, as the reaction changes (crystal: AlN; face: (000-1)-2×2 with metal adatoms; cover of the other sites: none; at an adatom and the nearest rest atom (bare Al and bare N))", "what_changes": "the reaction", "here": "HCl(g) → Cl* + H*"}, {"series": "dissociative adsorption, as the face changes (reaction: HCl(g) → Cl* + H*; crystal: AlN; cover of the other sites: none)", "what_changes": "the face", "here": "(000-1)-2×2 with metal adatoms, at an adatom and the nearest rest atom (bare Al and bare N)"}, {"series": "dissociative adsorption, as the crystal changes (reaction: HCl(g) → Cl* + H*; face: (000-1)-2×2 with metal adatoms; cover of the other sites: none; site: an adatom and the nearest rest atom)", "what_changes": "the crystal", "here": "AlN, at an adatom and the nearest rest atom (bare Al and bare N)"}], "method": {"slab": "The slab has 8 atomic layers, and was built at the bulk's r²SCAN+rVV10 lattice constants. Its lowest two layers are held, as is the underside's ending of H on three dangling bonds in four and NH₃ on the fourth. The top's reconstruction and cover were chosen, and weren't tested against others. For this record DFT relaxed all but the 45 held atoms of the slab's 120 (Al₅₁N₅₁H₁₈), in a periodic cell of 10.75 by 10.75 Å at 120° (1.00 nm²) that is 27.5 Å high.", "dft": "Plane-wave PAW DFT in our DFT code, with a cutoff of 510 eV (around which the plane waves fade out), a 2×2 mesh of k-points shifted from Γ by 0.5 and 0.5 of a step, Gaussian smearing of 0.02 eV and a dipole correction. Each gas is one molecule in a box, at the same cutoff. Structures were converged on r²SCAN+rVV10's own forces, to 0.03 eV/Å unless a doubt says otherwise, by our optimiser, in which a learned potential only chooses the next point. Each energy is then a single point with a search for lower electronic states, magnetic ones included. The values in HSE06-D3(BJ), rev-vdW-DF2, RPBE and ωB97M-V are such single points on r²SCAN+rVV10's structures, and not those methods' own minima or saddles. RPBE has no dispersion term, so can put a state that dispersion binds, as it does a large adsorbed molecule, far too high.", "search": "Paths were searched with the potential PET-MAD (PET-MAD-S 1.6, learned from r²SCAN without spin), with D3(BJ) added. From 2 choices of reacting atoms it relaxed 80 poses with the bonds half made, tried to climb from 2 of them to saddles, and drove the bonds from 10 other starts, and found 5 paths, repeats included. The choices were of these sorts: Cl goes to the Al adatom and H to the N rest atom; Cl goes to the N rest atom and H to the Al adatom. One of the lowest paths was then tried in DFT. A lower path, or another reaction altogether, may exist. Any barrier between the gas and the path's start wasn't searched for in DFT.", "zero_point_terms": "They are harmonic, from the vibrations of 10 atoms at and around the reacting bonds, with all the others held. Each is for r²SCAN+rVV10's own states, and needn't suit a method whose value is between others."}, "known_errors": ["This sort of step missed our check against measurements. Against 3 measured activation energies of hydrides' and HCl's sticking on Si(001) and Ge(001), with zero-point terms added and the lowest of our mechanisms for each, r²SCAN+rVV10 was off by 0.33 eV on average (98% of their mean size), and too low in each. On the same structures the error was 0.26 eV (77%) in HSE06-D3(BJ), 0.21 eV (62%) in rev-vdW-DF2, 0.19 eV (57%) in RPBE. An apparent activation energy of sticking is only a rough measure of the saddle's energy from the gas.", "In 94 random steps of this kind, a second search with two to four times the tries found a path more than 0.1 eV lower, or one with no barrier, in 6, where barriers averaged 1.0 eV. Six slower ones hadn't ended, and neither search can find a mechanism that wasn't among its routes.", "On our structures, mostly of non-metals, VASP's single points repeated 133 of r²SCAN+rVV10's barriers to 0.008 eV on average (1% of their mean size), and 159 reaction energies to 0.012 eV (1%). A finer k-mesh moved such values by under 0.01 eV on average (under 1%), and by 0.17 eV at most.", "Energies are electronic ones, extrapolated to no smearing, with no zero-point, thermal or entropy terms and no spin–orbit coupling. They hold for this slab and coverage, and the slab's size wasn't varied for this case."], "reacting_bonds": {"site_and_mechanism": "Cl goes to the Al adatom and H to the N rest atom", "bonds_to_form": ["Cl121–Al119", "H122–N4"], "bonds_to_break": ["Cl121–H122"]}, "outcome": "No barrier was found along this path. DFT followed it downhill to the reacted state. It starts 0.34 eV below the reactants apart, with the gas's nearest atom 3.0 Å from one of the surface's.", "values": [{"quantity": "barrier from the path's start to its end", "definition": "No saddle was found, in r²SCAN+rVV10. The other methods didn't test that.", "eV": {"r²SCAN+rVV10": 0.0}}, {"quantity": "reaction energy", "definition": "The energy of the path's end less that of the reactants apart. It's negative where the step releases energy. The product is the minimum in which this path ends, and may not be the lowest.", "eV": {"r²SCAN+rVV10": -4.27, "HSE06-D3(BJ)": -4.39, "rev-vdW-DF2": -3.98, "RPBE": -3.81, "ωB97M-V": -4.34}, "agreement": "The slab's 4 methods with dispersion agree on the sign, and span 0.41 eV, or 10% of r²SCAN+rVV10's value. RPBE, without dispersion, has the same sign as r²SCAN+rVV10.", "zero_point_term_to_add_eV": {"r²SCAN+rVV10": 0.16}}], "states": {"about": "All of these are r²SCAN+rVV10's, unless a key names another method. An atom's number is its place in the cell, and a bonded neighbour is any atom within about 1.3 times the sum of the covalent radii, which at a saddle can be a mere contact. Energies count from the surface before the step, with any arriving gas far away. Stiff vibrations are the harmonic ones above 1300 cm⁻¹, of the atoms around the reacting bonds alone. A slab's gap and edges are those of the whole thin slab at its k-points, surface states and underside included, so they aren't the material's own. Those points omit Γ, so they can overstate even the slab's gap, and serve only to compare states. Where a molecule has no bound empty level, its LUMO is a state of its box. The dipole is the whole cell's, and is positive where its positive end is on top.", "in_order": [{"state": "the surface before the step", "is": "a minimum", "bonded_neighbours_Å": {"N4": "Al16 1.78, Al18 1.78, Al13 1.78", "Al119": "N10 1.86, N5 1.86, N8 1.86"}, "bader_charges_e": {"N4": -2.45, "Al119": 2.3}, "gap_eV": {"r²SCAN+rVV10": 1.77, "HSE06-D3(BJ)": 2.37}, "band_edges_from_the_vacuum_eV": {"r²SCAN+rVV10": {"highest_filled": -4.38, "lowest_empty": -2.61}, "HSE06-D3(BJ)": {"highest_filled": -4.71, "lowest_empty": -2.34}}, "dipole_e_Å": 0.97}, {"state": "the arriving gas", "is": "a molecule of HCl", "lengths_Å": {"Cl121–H122": 1.28}, "stiff_vibrations_per_cm": [2974], "bonded_neighbours_Å": {"Cl121": "H122 1.28", "H122": "Cl121 1.28"}, "bader_charges_e": {"Cl121": -0.29, "H122": 0.29}, "homo_lumo_gap_eV": {"r²SCAN+rVV10": 7.77, "HSE06-D3(BJ)": 8.29}}, {"state": "the path's start", "is": "no minimum, but the point from which DFT's free relaxation began, as the potential's search placed it", "energy_eV": -0.34, "lengths_Å": {"Cl121–Al119": 4.08, "H122–N4": 2.99, "Cl121–H122": 1.29}}, {"state": "the path's end", "is": "a minimum", "energy_eV": -4.27, "lengths_Å": {"Cl121–Al119": 2.11, "H122–N4": 1.02, "Cl121–H122": 4.15}, "stiff_vibrations_per_cm": [3447], "bonded_neighbours_Å": {"N4": "H122 1.02, Al13 1.86, Al16 1.86, Al18 1.89", "Al119": "N10 1.94, N8 1.97, N5 1.97, Cl121 2.11", "Cl121": "Al119 2.11", "H122": "N4 1.02"}, "bader_charges_e": {"N4": -2.06, "Al119": 2.48, "Cl121": -0.86, "H122": 0.37, "sum over the atoms from the gas": -0.49}, "gap_eV": {"r²SCAN+rVV10": 1.82, "HSE06-D3(BJ)": 2.5}, "dipole_e_Å": 0.37}]}, "structures": {"about": "Positions in Å of the reacting groups and the atoms that hold them, with the vacuum along +z. The slab is periodic in its plane, so two bonded atoms may be printed a cell apart. The minima and saddles are r²SCAN+rVV10's.", "the path's start": "N4 4.48 1.55 16.29; N5 1.86 3.21 16.44; N8 4.36 4.65 16.44; N10 1.86 6.10 16.44; Al13 3.64 0.10 15.69; Al16 6.16 1.55 15.69; Al18 3.64 3.01 15.68; Al119 2.69 4.65 17.26; Cl121 3.93 2.38 20.41; H122 4.23 1.91 19.24", "the path's end": "N4 4.47 1.57 16.26; N5 1.87 3.21 16.43; N8 4.35 4.64 16.42; N10 1.86 6.09 16.43; Al13 3.60 0.04 15.65; Al16 6.23 1.56 15.65; Al18 3.58 3.12 15.66; Al119 2.68 4.67 17.47; Cl121 2.78 4.60 19.57; H122 4.46 1.59 17.28"}, "run_times": ["relaxations with the learned potential PET-MAD and D3(BJ) (120 atoms): 26 s on 8 vCPUs (Intel Xeon).", "search for the step's paths with the learned potential PET-MAD and D3(BJ) (122 atoms): 1,936 s on 16 vCPUs (AMD EPYC).", "r²SCAN+rVV10 relaxation in our DFT code, with the learned potential PET-MAD choosing the steps (120 atoms): 33 s on 16 vCPUs (AMD EPYC).", "r²SCAN+rVV10 single point in our DFT code, with a search for lower electronic states, 3 runs (120 to 122 atoms): 56 to 66 s each on 16 vCPUs (AMD EPYC).", "r²SCAN+rVV10 relaxation of a molecule in our DFT code, with the learned potential PET-MAD choosing the steps (2 atoms): 14 s on 8 vCPUs (AMD EPYC).", "r²SCAN+rVV10 single point of a molecule in our DFT code, with a search for lower electronic states (2 atoms): 17 s on 8 vCPUs (AMD EPYC).", "r²SCAN+rVV10 search for saddles and their ends in our DFT code, with the learned potential PET-MAD choosing the steps (122 atoms): 215 s on 16 vCPUs (AMD EPYC).", "rev-vdW-DF2 single point of a molecule in our DFT code, with a search for lower electronic states (2 atoms): 9 s on 8 vCPUs (AMD EPYC).", "RPBE single point of a molecule in our DFT code, with a search for lower electronic states (2 atoms): 5 s on 8 vCPUs (AMD EPYC).", "HSE06-D3(BJ) single point of a molecule in our DFT code, with a search for lower electronic states (2 atoms): 9 s on 8 vCPUs (AMD EPYC).", "ωB97M-V single point of a molecule in our DFT code, with a search for lower electronic states (2 atoms): 22 s on 8 vCPUs (AMD EPYC).", "rev-vdW-DF2 single point in our DFT code, with a search for lower electronic states, 2 runs (120 to 122 atoms): 41 to 74 s each on 16 vCPUs (AMD EPYC).", "RPBE single point in our DFT code, with a search for lower electronic states, 2 runs (120 to 122 atoms): 44 to 110 s each on 16 vCPUs (AMD EPYC, Intel Xeon).", "HSE06-D3(BJ) single point in our DFT code, with a search for lower electronic states (120 atoms): 15 s on one H200.", "ωB97M-V single point in our DFT code, with a search for lower electronic states (120 atoms): 41 s on one H200.", "HSE06-D3(BJ) single point in our DFT code, with a search for lower electronic states (122 atoms): 18 s on one H100.", "ωB97M-V single point in our DFT code, with a search for lower electronic states (122 atoms): 37 s on one H100.", "r²SCAN+rVV10 force constants by finite differences in our DFT code, 2 runs (120 to 122 atoms): 282 to 937 s each on 16 vCPUs (AMD EPYC, Intel Xeon).", "r²SCAN+rVV10 force constants by finite differences in our DFT code (2 atoms): 20 s on 8 vCPUs (AMD EPYC)."]}